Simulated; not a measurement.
{"formula": "Sr3AlN3", "space_group": "P6_3/m", "property": "relaxed structure and formation energy", "method": {"name": "r²SCAN", "program": "dft", "known_error": "On compounds other than oxides and halides in our tests, it missed measured formation enthalpies by 0.06 eV per atom and volumes by 1.6% on average. Its competing phases and elements may have used any of our builds. Put on one zero, their energies agreed within 0.13 meV per atom in nine of ten, but about one magnetic run in fifty ended in another state."}, "notes": ["A learned potential took the relaxation's first steps, and DFT finished it. No distortion of lower symmetry was looked for, except any that an order of spins or orbitals brings, so the crystal may be unstable against one.", "The hull is built from a list of measured and predicted phases of these elements, in the same method. Most of those were relaxed by a learned potential and then loosely by DFT, which in a few left the potential's cell as it was.", "The formation energy is relative to fcc Sr (ferromagnetic in r²SCAN, unlike the real metal; the moments lower that metal by about 8 meV per Sr atom), fcc Al and N₂ molecules.", "The relaxed crystal is itself among the listed phases, one from the Materials Project."], "structure": {"cell": {"a": 7.603, "c": 5.37}, "sites": [["Sr", "6h", 0.359, 0.0733, 0.25], ["Al", "2c", "1/3", "2/3", 0.25], ["N", "6h", 0.1061, 0.6951, 0.25]], "relaxed_in": "r²SCAN", "before_relaxation": {"source": "a calculated one from the Materials Project", "space_group": "P6_3/m", "cell": {"a": 7.661, "c": 5.396}, "sites": [["Sr", "6h", 0.3594, 0.0722, 0.25], ["Al", "2c", "1/3", "2/3", 0.25], ["N", "6h", 0.1061, 0.6956, 0.25]]}}, "values": {"formation_energy_eV_per_atom": -0.974, "energy_above_hull_meV_per_atom": 49, "cohesive_energy_eV_per_atom": 4.31, "band_gap_eV": 0.82, "gap_is_direct": true, "least_direct_gap_eV": 0.82, "density_g_per_cm3": 4.1, "volume_Å3_per_atom": 19.2, "magnetic_order": "none", "dimensions_of_bonding": 3, "is_polar": false, "nearest_neighbours_Å": {"Al–N": 1.85, "Sr–N": 2.54}, "neighbours": {"Sr": "5 N at 2.54 to 2.80 Å [distorted SrN₅ square pyramid]", "Al": "3 N at 1.85 Å [AlN₃ trigonal plane]", "N": "1 Al at 1.85 Å and 5 Sr at 2.54 to 2.80 Å"}, "shortest_distances_of_other_pairs_Å": {"Sr–Al": 3.0, "Sr–Sr": 3.67}, "lowest_mixture_of_other_formulas": [{"formula": "Sr3Al2N4", "space_group": "Pnna", "share_of_atoms": 0.643, "formation_energy_eV_per_atom": -1.213, "structure_is_from": "the Materials Project"}, {"formula": "Sr2N", "space_group": "R-3m", "share_of_atoms": 0.214, "formation_energy_eV_per_atom": -0.683, "structure_is_from": "the Materials Project"}, {"formula": "SrN", "space_group": "C2/m", "share_of_atoms": 0.143, "formation_energy_eV_per_atom": -0.679, "structure_is_from": "the Materials Project"}], "energy_above_that_mixture_meV_per_atom": 49}, "notes_on_the_results": {"notes": ["Through its 5 N, Sr shares edges with 6 Sr and 1 Al, and corners with 8 Sr (Sr–N–Sr 87 to 165°) and 3 Al. Through its 3 N, Al shares edges with 3 Sr, and corners with 9 Sr.", "Another structure of this formula, one built by analogy with a form of Ca₃AlN₃, in space group P2_1/c, lies 35 meV per atom below the crystal. That structure has a formation energy of −1.009 eV per atom and 17.0 Å³ per atom, and is listed with 28 atoms in its primitive cell. On its own mesh of k-points, that structure's gap is 2.4 eV in r²SCAN.", "No moments survive from a start with parallel spins.", "The band gap is direct, at Γ.", "At its size, the gap in r²SCAN is typically 20 to 40% too narrow, by our tests, and can be under half the real one."]}, "run_times": {"relaxation_and_ground_state": ["The learned potential PET-MAD, first guess at the structure, which DFT may not use (14 atoms): 12 s on 4 vCPUs (AMD EPYC).", "r²SCAN single point, 2 runs (14 atoms): 9 s (45 k-points, spin-polarised) and 11 s (175 k-points) on 4 vCPUs (Intel Xeon).", "r²SCAN relaxation (14 atoms, 96 k-points, 5 steps): 15 s on 4 vCPUs (Intel Xeon 6975P-C).", "r²SCAN single point with band energies, 2 runs (14 atoms, 96 k-points): 7 s (bands at 3 k-points) and 11 s (bands at 82 k-points) on 4 vCPUs (AMD EPYC).", "Together these used 4.3 vCPU-minutes."]}}